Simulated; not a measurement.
{"series": "XPS shifts: added H atoms in amorphous InGaZnO₄", "what_changes": "its density, by the room that its melt was given", "about": "These values are gathered from the members' own records, and the series may have further members that aren't given here. A pair of members is compared in the methods that have both. The methods disagree on it if two put it in opposite orders, each by more than any stated margin, and it's otherwise too close to tell if one is within that margin. Signs are counted likewise. A percentage is null where the mean size is within the margin. Agreement between methods doesn't show that they're right.", "quantities": [{"quantity": "the mean over a film of the Ga 2p shift of a metal with a share of the trapped electrons at charge −1 (with two electrons trapped on metals), with the hole, in eV", "methods_and_checks": ["Plane-wave PAW DFT in VASP 6.6.1, with the potentials In_d, Ga_d_GW, Zn, O and H, at 450 eV, in a periodic amorphous cell of about 72 metal atoms, made self-consistent at the one k-point (¼, ¼, ¼). Each run begins with a rough one in PBEsol, which in a charged cell gives a BRMIX warning, as it starts from neutral atoms. Every run is a single point at a structure that r²SCAN relaxed in our DFT code, in a cell that a learned potential had quenched. A defect's structure is a minimum from a search about one site. It needn't be the lowest there, nor its charge the stable one. The cell has one defect for about 100 O, and a uniform background cancels any charge. Its O are matched to the perfect film's by the least movement, which also names any vacant site, and a distance from the defect is from the nearest of that site and its H. r²SCAN and LAK are meta-GGAs, and HSE06 is a screened hybrid. A shift is a core electron's binding energy, as XPS sees it, less its element's mean in the perfect cell. An initial-state shift has no hole, and is that of the depth of r²SCAN's 1s level, for the metals too. A shift with the hole comes from the cost in total energy of taking an electron from one atom's O 1s, In 3d, Ga 2p or Zn 2p shell and out of the cell, while the valence electrons relax, without spin, and the atoms and the other core electrons are held. That cost less the 1s level's depth is set against its mean over eight O, or two atoms of that metal, drawn at random from the perfect cell, and the difference is added to the initial-state shift. A defect's cell is aligned with the perfect one on the levels of the half of the atoms that lie furthest from the defect. The atoms described are any hydroxyl's O, the nearest metal to any H on metal and, where electrons are trapped, the nearby metal or pair of metals whose spheres gain most s electrons in r²SCAN. Beside an H, those must also match the metals that hold the electrons in our DFT code. If that leaves no O or no metal, the most changed one is added, which is that within 4 Å whose 1s level the defect moves most, up or down. In, Ga and Zn count as bonded to O within 2.65, 2.35 and 2.5 Å, and to H within 2.45, 2.2 and 2.25, and H to O within 1.3. An initial-state shift can have the wrong sign beside a defect: in our first 450 or so defects, r²SCAN's hole added 0.4 to 1.0 eV at a hydroxyl, and took 0.3 to 1.0 eV from a metal with trapped electrons, 0.2 ± 0.1 from a hydride's metal and 0.1 ± 0.2 from an O beside a vacancy. Beside a charged defect that was alone, with no free carriers, the shifts would be roughly 0.2 eV higher for each positive charge and lower for each negative one, which can be 100% of them, and that isn't added. The few drawn atoms leave the zero of the shifts with a hole unsure by about 0.04 eV, or 8% of a shift of 0.5 eV. In five defects' cells, a cutoff of 600 eV or four k-points moved r²SCAN's shifts by at most 0.01 eV, or 2% of their mean size. Between gases, such shifts were within about 5% of those of PySCF with all electrons, though each metal had only two or three gases. No larger cell was tried, and no second code has repeated a film. Against hydroxyls' measured O 1s shifts in eight crystalline hydroxides and oxyhydroxides, r²SCAN's were 14% (0.16 eV) off on average, mostly too small, which passes our bar of 25%. LAK's and HSE06's were 12% off. In amorphous InGaZnO₄, ZnGa₂O₄ and ZnAl₂O₄, seven separations of O 1s from a metal's line, less the same in that metal's own oxide, were 92% (0.23 eV) off in r²SCAN, which misses that bar, though the sources themselves scatter by 0.1 to 0.3 eV. The shifts of metal–metal bonds in GaSe and InSe had the right sign and were 33% too small, but are too few for a test. No shift at a vacancy or a hydride was checked. Sites with no such form, which can be most of them, give no value. Two sites that lead to one form count once, and a quantity is over those that have it in all its methods. The methods share their atoms, so they can agree on a difference that is only the sample's scatter."], "members": [{"note": "Over 18 values, with a standard error of about 0.06. In 5, the form lies over another that a wider search found at its site. In 18, the form is of a sort that in HSE06 is almost never as stable as charge +1, except in Ga-rich films with no In. In 9, the form leaves a lasting rearrangement of the film. In 5, the form is shallow in r²SCAN, and may ionise in a larger cell.", "r²SCAN": -0.53, "LAK": -0.58, "HSE06": -0.59}, {"note": "Over 7 values, with a standard error of about 0.15. In 1, the form is shallow in r²SCAN, and may ionise in a larger cell. In 7, the form is of a sort that in HSE06 is almost never as stable as charge +1, except in Ga-rich films with no In. In 4, the form leaves a lasting rearrangement of the film. In 1, the form lies over another that a wider search found at its site.", "r²SCAN": -0.28, "LAK": -0.3, "HSE06": -0.31}, {"note": "Over 11 values, with a standard error of about 0.05. In 9, the form leaves a lasting rearrangement of the film. In 11, the form is of a sort that in HSE06 is almost never as stable as charge +1, except in Ga-rich films with no In.", "LAK": -0.38, "HSE06": -0.4}, {"note": "Over 6 values, with a standard error of about 0.10. In 5, the form leaves a lasting rearrangement of the film. In 6, the form is of a sort that in HSE06 is almost never as stable as charge +1, except in Ga-rich films with no In. In 1, the form relaxes to another structure in HSE06. In 2, the form is shallow in r²SCAN, and may ionise in a larger cell. In 1, the form lies over another that a wider search found at its site.", "r²SCAN": -0.76, "LAK": -0.8, "HSE06": -0.84}]}, {"quantity": "the mean over a film of the Ga 2p shift of the most changed metal within 4 Å at charge +1, with the hole, in eV", "methods_and_checks": ["Plane-wave PAW DFT in VASP 6.6.1, with the potentials In_d, Ga_d_GW, Zn, O and H, at 450 eV, in a periodic amorphous cell of about 72 metal atoms, made self-consistent at the one k-point (¼, ¼, ¼). Each run begins with a rough one in PBEsol, which in a charged cell gives a BRMIX warning, as it starts from neutral atoms. Every run is a single point at a structure that r²SCAN relaxed in our DFT code, in a cell that a learned potential had quenched. A defect's structure is a minimum from a search about one site. It needn't be the lowest there, nor its charge the stable one. The cell has one defect for about 100 O, and a uniform background cancels any charge. Its O are matched to the perfect film's by the least movement, which also names any vacant site, and a distance from the defect is from the nearest of that site and its H. r²SCAN and LAK are meta-GGAs, and HSE06 is a screened hybrid. A shift is a core electron's binding energy, as XPS sees it, less its element's mean in the perfect cell. An initial-state shift has no hole, and is that of the depth of r²SCAN's 1s level, for the metals too. A shift with the hole comes from the cost in total energy of taking an electron from one atom's O 1s, In 3d, Ga 2p or Zn 2p shell and out of the cell, while the valence electrons relax, without spin, and the atoms and the other core electrons are held. That cost less the 1s level's depth is set against its mean over eight O, or two atoms of that metal, drawn at random from the perfect cell, and the difference is added to the initial-state shift. A defect's cell is aligned with the perfect one on the levels of the half of the atoms that lie furthest from the defect. The atoms described are any hydroxyl's O, the nearest metal to any H on metal and, where electrons are trapped, the nearby metal or pair of metals whose spheres gain most s electrons in r²SCAN. Beside an H, those must also match the metals that hold the electrons in our DFT code. If that leaves no O or no metal, the most changed one is added, which is that within 4 Å whose 1s level the defect moves most, up or down. In, Ga and Zn count as bonded to O within 2.65, 2.35 and 2.5 Å, and to H within 2.45, 2.2 and 2.25, and H to O within 1.3. An initial-state shift can have the wrong sign beside a defect: in our first 450 or so defects, r²SCAN's hole added 0.4 to 1.0 eV at a hydroxyl, and took 0.3 to 1.0 eV from a metal with trapped electrons, 0.2 ± 0.1 from a hydride's metal and 0.1 ± 0.2 from an O beside a vacancy. Beside a charged defect that was alone, with no free carriers, the shifts would be roughly 0.2 eV higher for each positive charge and lower for each negative one, which can be 100% of them, and that isn't added. The few drawn atoms leave the zero of the shifts with a hole unsure by about 0.04 eV, or 8% of a shift of 0.5 eV. In five defects' cells, a cutoff of 600 eV or four k-points moved r²SCAN's shifts by at most 0.01 eV, or 2% of their mean size. Between gases, such shifts were within about 5% of those of PySCF with all electrons, though each metal had only two or three gases. No larger cell was tried, and no second code has repeated a film. Against hydroxyls' measured O 1s shifts in eight crystalline hydroxides and oxyhydroxides, r²SCAN's were 14% (0.16 eV) off on average, mostly too small, which passes our bar of 25%. LAK's and HSE06's were 12% off. In amorphous InGaZnO₄, ZnGa₂O₄ and ZnAl₂O₄, seven separations of O 1s from a metal's line, less the same in that metal's own oxide, were 92% (0.23 eV) off in r²SCAN, which misses that bar, though the sources themselves scatter by 0.1 to 0.3 eV. The shifts of metal–metal bonds in GaSe and InSe had the right sign and were 33% too small, but are too few for a test. No shift at a vacancy or a hydride was checked. Sites with no such form, which can be most of them, give no value. Two sites that lead to one form count once, and a quantity is over those that have it in all its methods. The methods share their atoms, so they can agree on a difference that is only the sample's scatter."], "members": [{"note": "Over 26 values, with a standard error of about 0.05. In 8, the form leaves a lasting rearrangement of the film. In 4, the form lies over another that a wider search found at its site.", "r²SCAN": 0.28, "LAK": 0.28, "HSE06": 0.3}, {"note": "Over 12 values, with a standard error of about 0.08. In 3, the form leaves a lasting rearrangement of the film. In 1, the form lies over another that a wider search found at its site."}, {"note": "Over 13 values, with a standard error of about 0.06. In 1, the form leaves a lasting rearrangement of the film. In 2, the form lies over another that a wider search found at its site. In 1, the form relaxes to another structure in HSE06.", "LAK": 0.28, "HSE06": 0.29}, {"note": "Over 10 values, with a standard error of about 0.13. In 5, the form leaves a lasting rearrangement of the film.", "r²SCAN": 0.28, "LAK": 0.29, "HSE06": 0.3}]}, {"quantity": "the mean over a film of the Ga 2p shift of the nearest metal to an H on metal at charge −1, with the hole, in eV", "methods_and_checks": ["Plane-wave PAW DFT in VASP 6.6.1, with the potentials In_d, Ga_d_GW, Zn, O and H, at 450 eV, in a periodic amorphous cell of about 72 metal atoms, made self-consistent at the one k-point (¼, ¼, ¼). Each run begins with a rough one in PBEsol, which in a charged cell gives a BRMIX warning, as it starts from neutral atoms. Every run is a single point at a structure that r²SCAN relaxed in our DFT code, in a cell that a learned potential had quenched. A defect's structure is a minimum from a search about one site. It needn't be the lowest there, nor its charge the stable one. The cell has one defect for about 100 O, and a uniform background cancels any charge. Its O are matched to the perfect film's by the least movement, which also names any vacant site, and a distance from the defect is from the nearest of that site and its H. r²SCAN and LAK are meta-GGAs, and HSE06 is a screened hybrid. A shift is a core electron's binding energy, as XPS sees it, less its element's mean in the perfect cell. An initial-state shift has no hole, and is that of the depth of r²SCAN's 1s level, for the metals too. A shift with the hole comes from the cost in total energy of taking an electron from one atom's O 1s, In 3d, Ga 2p or Zn 2p shell and out of the cell, while the valence electrons relax, without spin, and the atoms and the other core electrons are held. That cost less the 1s level's depth is set against its mean over eight O, or two atoms of that metal, drawn at random from the perfect cell, and the difference is added to the initial-state shift. A defect's cell is aligned with the perfect one on the levels of the half of the atoms that lie furthest from the defect. The atoms described are any hydroxyl's O, the nearest metal to any H on metal and, where electrons are trapped, the nearby metal or pair of metals whose spheres gain most s electrons in r²SCAN. Beside an H, those must also match the metals that hold the electrons in our DFT code. If that leaves no O or no metal, the most changed one is added, which is that within 4 Å whose 1s level the defect moves most, up or down. In, Ga and Zn count as bonded to O within 2.65, 2.35 and 2.5 Å, and to H within 2.45, 2.2 and 2.25, and H to O within 1.3. An initial-state shift can have the wrong sign beside a defect: in our first 450 or so defects, r²SCAN's hole added 0.4 to 1.0 eV at a hydroxyl, and took 0.3 to 1.0 eV from a metal with trapped electrons, 0.2 ± 0.1 from a hydride's metal and 0.1 ± 0.2 from an O beside a vacancy. Beside a charged defect that was alone, with no free carriers, the shifts would be roughly 0.2 eV higher for each positive charge and lower for each negative one, which can be 100% of them, and that isn't added. The few drawn atoms leave the zero of the shifts with a hole unsure by about 0.04 eV, or 8% of a shift of 0.5 eV. In five defects' cells, a cutoff of 600 eV or four k-points moved r²SCAN's shifts by at most 0.01 eV, or 2% of their mean size. Between gases, such shifts were within about 5% of those of PySCF with all electrons, though each metal had only two or three gases. No larger cell was tried, and no second code has repeated a film. Against hydroxyls' measured O 1s shifts in eight crystalline hydroxides and oxyhydroxides, r²SCAN's were 14% (0.16 eV) off on average, mostly too small, which passes our bar of 25%. LAK's and HSE06's were 12% off. In amorphous InGaZnO₄, ZnGa₂O₄ and ZnAl₂O₄, seven separations of O 1s from a metal's line, less the same in that metal's own oxide, were 92% (0.23 eV) off in r²SCAN, which misses that bar, though the sources themselves scatter by 0.1 to 0.3 eV. The shifts of metal–metal bonds in GaSe and InSe had the right sign and were 33% too small, but are too few for a test. No shift at a vacancy or a hydride was checked. Sites with no such form, which can be most of them, give no value. Two sites that lead to one form count once, and a quantity is over those that have it in all its methods. The methods share their atoms, so they can agree on a difference that is only the sample's scatter."], "members": [{"note": "Over 18 values, with a standard error of about 0.06. In 18, the form is of a sort that usually isn't the lowest at this charge. In 3, the form relaxes to another structure in HSE06. In 5, the form leaves a lasting rearrangement of the film. In 2, the form lies over another that a wider search found at its site."}, {"note": "Over 8 values, with a standard error of about 0.07. In 5, the form leaves a lasting rearrangement of the film. In 8, the form is of a sort that usually isn't the lowest at this charge. In 1, the form lies over another that a wider search found at its site."}, {"note": "Over 10 values, with a standard error of about 0.08. In 10, the form is of a sort that usually isn't the lowest at this charge."}, {"note": "Over 15 values, with a standard error of about 0.05. In 15, the form is of a sort that usually isn't the lowest at this charge. In 3, the form leaves a lasting rearrangement of the film. In 1, the form relaxes to another structure in HSE06.", "r²SCAN": -0.29, "LAK": -0.28, "HSE06": -0.32}]}, {"quantity": "the mean over a film of the In 3d shift of a metal with a share of the trapped electrons at charge −1 (with two electrons trapped on metals), with the hole, in eV", "methods_and_checks": ["Plane-wave PAW DFT in VASP 6.6.1, with the potentials In_d, Ga_d_GW, Zn, O and H, at 450 eV, in a periodic amorphous cell of about 72 metal atoms, made self-consistent at the one k-point (¼, ¼, ¼). Each run begins with a rough one in PBEsol, which in a charged cell gives a BRMIX warning, as it starts from neutral atoms. Every run is a single point at a structure that r²SCAN relaxed in our DFT code, in a cell that a learned potential had quenched. A defect's structure is a minimum from a search about one site. It needn't be the lowest there, nor its charge the stable one. The cell has one defect for about 100 O, and a uniform background cancels any charge. Its O are matched to the perfect film's by the least movement, which also names any vacant site, and a distance from the defect is from the nearest of that site and its H. r²SCAN and LAK are meta-GGAs, and HSE06 is a screened hybrid. A shift is a core electron's binding energy, as XPS sees it, less its element's mean in the perfect cell. An initial-state shift has no hole, and is that of the depth of r²SCAN's 1s level, for the metals too. A shift with the hole comes from the cost in total energy of taking an electron from one atom's O 1s, In 3d, Ga 2p or Zn 2p shell and out of the cell, while the valence electrons relax, without spin, and the atoms and the other core electrons are held. That cost less the 1s level's depth is set against its mean over eight O, or two atoms of that metal, drawn at random from the perfect cell, and the difference is added to the initial-state shift. A defect's cell is aligned with the perfect one on the levels of the half of the atoms that lie furthest from the defect. The atoms described are any hydroxyl's O, the nearest metal to any H on metal and, where electrons are trapped, the nearby metal or pair of metals whose spheres gain most s electrons in r²SCAN. Beside an H, those must also match the metals that hold the electrons in our DFT code. If that leaves no O or no metal, the most changed one is added, which is that within 4 Å whose 1s level the defect moves most, up or down. In, Ga and Zn count as bonded to O within 2.65, 2.35 and 2.5 Å, and to H within 2.45, 2.2 and 2.25, and H to O within 1.3. An initial-state shift can have the wrong sign beside a defect: in our first 450 or so defects, r²SCAN's hole added 0.4 to 1.0 eV at a hydroxyl, and took 0.3 to 1.0 eV from a metal with trapped electrons, 0.2 ± 0.1 from a hydride's metal and 0.1 ± 0.2 from an O beside a vacancy. Beside a charged defect that was alone, with no free carriers, the shifts would be roughly 0.2 eV higher for each positive charge and lower for each negative one, which can be 100% of them, and that isn't added. The few drawn atoms leave the zero of the shifts with a hole unsure by about 0.04 eV, or 8% of a shift of 0.5 eV. In five defects' cells, a cutoff of 600 eV or four k-points moved r²SCAN's shifts by at most 0.01 eV, or 2% of their mean size. Between gases, such shifts were within about 5% of those of PySCF with all electrons, though each metal had only two or three gases. No larger cell was tried, and no second code has repeated a film. Against hydroxyls' measured O 1s shifts in eight crystalline hydroxides and oxyhydroxides, r²SCAN's were 14% (0.16 eV) off on average, mostly too small, which passes our bar of 25%. LAK's and HSE06's were 12% off. In amorphous InGaZnO₄, ZnGa₂O₄ and ZnAl₂O₄, seven separations of O 1s from a metal's line, less the same in that metal's own oxide, were 92% (0.23 eV) off in r²SCAN, which misses that bar, though the sources themselves scatter by 0.1 to 0.3 eV. The shifts of metal–metal bonds in GaSe and InSe had the right sign and were 33% too small, but are too few for a test. No shift at a vacancy or a hydride was checked. Sites with no such form, which can be most of them, give no value. Two sites that lead to one form count once, and a quantity is over those that have it in all its methods. The methods share their atoms, so they can agree on a difference that is only the sample's scatter."], "members": [{"note": "Over 68 values, with a standard error of about 0.04. In 32, the form is shallow in r²SCAN, and may ionise in a larger cell. In 48, the form leaves a lasting rearrangement of the film. In 15, the form lies over another that a wider search found at its site. In 68, the form is of a sort that in HSE06 is almost never as stable as charge +1, except in Ga-rich films with no In. In 6, the form relaxes to another structure in HSE06.", "LAK": -0.46, "HSE06": -0.53}, {"note": "Over 38 values, with a standard error of about 0.05. In 9, the form is shallow in r²SCAN, and may ionise in a larger cell. In 27, the form leaves a lasting rearrangement of the film. In 38, the form is of a sort that in HSE06 is almost never as stable as charge +1, except in Ga-rich films with no In. In 4, the form relaxes to another structure in HSE06. In 4, the form lies over another that a wider search found at its site.", "r²SCAN": -0.32, "LAK": -0.33, "HSE06": -0.38}, {"note": "Over 37 values, with a standard error of about 0.07. In 9, the form is shallow in r²SCAN, and may ionise in a larger cell. In 23, the form leaves a lasting rearrangement of the film. In 4, the form lies over another that a wider search found at its site. In 37, the form is of a sort that in HSE06 is almost never as stable as charge +1, except in Ga-rich films with no In. In 3, the form relaxes to another structure in HSE06.", "r²SCAN": -0.38, "LAK": -0.37}, {"note": "Over 33 values, with a standard error of about 0.06. In 14, the form leaves a lasting rearrangement of the film. In 33, the form is of a sort that in HSE06 is almost never as stable as charge +1, except in Ga-rich films with no In. In 13, the form is shallow in r²SCAN, and may ionise in a larger cell. In 4, the form lies over another that a wider search found at its site.", "r²SCAN": -0.58, "LAK": -0.54, "HSE06": -0.67}]}, {"quantity": "the mean over a film of the In 3d shift of the most changed metal within 4 Å at charge +1, with the hole, in eV", "methods_and_checks": ["Plane-wave PAW DFT in VASP 6.6.1, with the potentials In_d, Ga_d_GW, Zn, O and H, at 450 eV, in a periodic amorphous cell of about 72 metal atoms, made self-consistent at the one k-point (¼, ¼, ¼). Each run begins with a rough one in PBEsol, which in a charged cell gives a BRMIX warning, as it starts from neutral atoms. Every run is a single point at a structure that r²SCAN relaxed in our DFT code, in a cell that a learned potential had quenched. A defect's structure is a minimum from a search about one site. It needn't be the lowest there, nor its charge the stable one. The cell has one defect for about 100 O, and a uniform background cancels any charge. Its O are matched to the perfect film's by the least movement, which also names any vacant site, and a distance from the defect is from the nearest of that site and its H. r²SCAN and LAK are meta-GGAs, and HSE06 is a screened hybrid. A shift is a core electron's binding energy, as XPS sees it, less its element's mean in the perfect cell. An initial-state shift has no hole, and is that of the depth of r²SCAN's 1s level, for the metals too. A shift with the hole comes from the cost in total energy of taking an electron from one atom's O 1s, In 3d, Ga 2p or Zn 2p shell and out of the cell, while the valence electrons relax, without spin, and the atoms and the other core electrons are held. That cost less the 1s level's depth is set against its mean over eight O, or two atoms of that metal, drawn at random from the perfect cell, and the difference is added to the initial-state shift. A defect's cell is aligned with the perfect one on the levels of the half of the atoms that lie furthest from the defect. The atoms described are any hydroxyl's O, the nearest metal to any H on metal and, where electrons are trapped, the nearby metal or pair of metals whose spheres gain most s electrons in r²SCAN. Beside an H, those must also match the metals that hold the electrons in our DFT code. If that leaves no O or no metal, the most changed one is added, which is that within 4 Å whose 1s level the defect moves most, up or down. In, Ga and Zn count as bonded to O within 2.65, 2.35 and 2.5 Å, and to H within 2.45, 2.2 and 2.25, and H to O within 1.3. An initial-state shift can have the wrong sign beside a defect: in our first 450 or so defects, r²SCAN's hole added 0.4 to 1.0 eV at a hydroxyl, and took 0.3 to 1.0 eV from a metal with trapped electrons, 0.2 ± 0.1 from a hydride's metal and 0.1 ± 0.2 from an O beside a vacancy. Beside a charged defect that was alone, with no free carriers, the shifts would be roughly 0.2 eV higher for each positive charge and lower for each negative one, which can be 100% of them, and that isn't added. The few drawn atoms leave the zero of the shifts with a hole unsure by about 0.04 eV, or 8% of a shift of 0.5 eV. In five defects' cells, a cutoff of 600 eV or four k-points moved r²SCAN's shifts by at most 0.01 eV, or 2% of their mean size. Between gases, such shifts were within about 5% of those of PySCF with all electrons, though each metal had only two or three gases. No larger cell was tried, and no second code has repeated a film. Against hydroxyls' measured O 1s shifts in eight crystalline hydroxides and oxyhydroxides, r²SCAN's were 14% (0.16 eV) off on average, mostly too small, which passes our bar of 25%. LAK's and HSE06's were 12% off. In amorphous InGaZnO₄, ZnGa₂O₄ and ZnAl₂O₄, seven separations of O 1s from a metal's line, less the same in that metal's own oxide, were 92% (0.23 eV) off in r²SCAN, which misses that bar, though the sources themselves scatter by 0.1 to 0.3 eV. The shifts of metal–metal bonds in GaSe and InSe had the right sign and were 33% too small, but are too few for a test. No shift at a vacancy or a hydride was checked. Sites with no such form, which can be most of them, give no value. Two sites that lead to one form count once, and a quantity is over those that have it in all its methods. The methods share their atoms, so they can agree on a difference that is only the sample's scatter."], "members": [{"note": "Over 13 values, with a standard error of about 0.09. In 4, the form leaves a lasting rearrangement of the film. In 1, the form lies over another that a wider search found at its site."}, {"note": "Over 12 values, with a standard error of about 0.09. In 5, the form leaves a lasting rearrangement of the film. In 1, the form lies over another that a wider search found at its site."}, {"note": "Over 7 values, with a standard error of about 0.10. In 4, the form leaves a lasting rearrangement of the film. In 2, the form lies over another that a wider search found at its site."}, {"note": "Over 11 values, with a standard error of about 0.07. In 3, the form leaves a lasting rearrangement of the film. In 2, the form lies over another that a wider search found at its site.", "r²SCAN": 0.35, "LAK": 0.38, "HSE06": 0.37}]}, {"quantity": "the mean over a film of the In 3d shift of the nearest metal to an H on metal at charge −1, with the hole, in eV", "methods_and_checks": ["Plane-wave PAW DFT in VASP 6.6.1, with the potentials In_d, Ga_d_GW, Zn, O and H, at 450 eV, in a periodic amorphous cell of about 72 metal atoms, made self-consistent at the one k-point (¼, ¼, ¼). Each run begins with a rough one in PBEsol, which in a charged cell gives a BRMIX warning, as it starts from neutral atoms. Every run is a single point at a structure that r²SCAN relaxed in our DFT code, in a cell that a learned potential had quenched. A defect's structure is a minimum from a search about one site. It needn't be the lowest there, nor its charge the stable one. The cell has one defect for about 100 O, and a uniform background cancels any charge. Its O are matched to the perfect film's by the least movement, which also names any vacant site, and a distance from the defect is from the nearest of that site and its H. r²SCAN and LAK are meta-GGAs, and HSE06 is a screened hybrid. A shift is a core electron's binding energy, as XPS sees it, less its element's mean in the perfect cell. An initial-state shift has no hole, and is that of the depth of r²SCAN's 1s level, for the metals too. A shift with the hole comes from the cost in total energy of taking an electron from one atom's O 1s, In 3d, Ga 2p or Zn 2p shell and out of the cell, while the valence electrons relax, without spin, and the atoms and the other core electrons are held. That cost less the 1s level's depth is set against its mean over eight O, or two atoms of that metal, drawn at random from the perfect cell, and the difference is added to the initial-state shift. A defect's cell is aligned with the perfect one on the levels of the half of the atoms that lie furthest from the defect. The atoms described are any hydroxyl's O, the nearest metal to any H on metal and, where electrons are trapped, the nearby metal or pair of metals whose spheres gain most s electrons in r²SCAN. Beside an H, those must also match the metals that hold the electrons in our DFT code. If that leaves no O or no metal, the most changed one is added, which is that within 4 Å whose 1s level the defect moves most, up or down. In, Ga and Zn count as bonded to O within 2.65, 2.35 and 2.5 Å, and to H within 2.45, 2.2 and 2.25, and H to O within 1.3. An initial-state shift can have the wrong sign beside a defect: in our first 450 or so defects, r²SCAN's hole added 0.4 to 1.0 eV at a hydroxyl, and took 0.3 to 1.0 eV from a metal with trapped electrons, 0.2 ± 0.1 from a hydride's metal and 0.1 ± 0.2 from an O beside a vacancy. Beside a charged defect that was alone, with no free carriers, the shifts would be roughly 0.2 eV higher for each positive charge and lower for each negative one, which can be 100% of them, and that isn't added. The few drawn atoms leave the zero of the shifts with a hole unsure by about 0.04 eV, or 8% of a shift of 0.5 eV. In five defects' cells, a cutoff of 600 eV or four k-points moved r²SCAN's shifts by at most 0.01 eV, or 2% of their mean size. Between gases, such shifts were within about 5% of those of PySCF with all electrons, though each metal had only two or three gases. No larger cell was tried, and no second code has repeated a film. Against hydroxyls' measured O 1s shifts in eight crystalline hydroxides and oxyhydroxides, r²SCAN's were 14% (0.16 eV) off on average, mostly too small, which passes our bar of 25%. LAK's and HSE06's were 12% off. In amorphous InGaZnO₄, ZnGa₂O₄ and ZnAl₂O₄, seven separations of O 1s from a metal's line, less the same in that metal's own oxide, were 92% (0.23 eV) off in r²SCAN, which misses that bar, though the sources themselves scatter by 0.1 to 0.3 eV. The shifts of metal–metal bonds in GaSe and InSe had the right sign and were 33% too small, but are too few for a test. No shift at a vacancy or a hydride was checked. Sites with no such form, which can be most of them, give no value. Two sites that lead to one form count once, and a quantity is over those that have it in all its methods. The methods share their atoms, so they can agree on a difference that is only the sample's scatter."], "members": [{"note": "Over 17 values, with a standard error of about 0.05. In 1, the form lies over another that a wider search found at its site. In 17, the form is of a sort that usually isn't the lowest at this charge. In 8, the form leaves a lasting rearrangement of the film.", "r²SCAN": -0.05, "LAK": -0.04, "HSE06": -0.06}, {"note": "Over 9 values, with a standard error of about 0.07. In 9, the form is of a sort that usually isn't the lowest at this charge. In 2, the form leaves a lasting rearrangement of the film."}, {"note": "Over 10 values, with a standard error of about 0.10. In 10, the form is of a sort that usually isn't the lowest at this charge. In 3, the form leaves a lasting rearrangement of the film."}, {"note": "Over 10 values, with a standard error of about 0.11. In 10, the form is of a sort that usually isn't the lowest at this charge. In 2, the form leaves a lasting rearrangement of the film. In 1, the form relaxes to another structure in HSE06."}]}, {"quantity": "the mean over a film of the O 1s shift of a hydroxyl's O at charge +1, with the hole, in eV", "methods_and_checks": ["Plane-wave PAW DFT in VASP 6.6.1, with the potentials In_d, Ga_d_GW, Zn, O and H, at 450 eV, in a periodic amorphous cell of about 72 metal atoms, made self-consistent at the one k-point (¼, ¼, ¼). Each run begins with a rough one in PBEsol, which in a charged cell gives a BRMIX warning, as it starts from neutral atoms. Every run is a single point at a structure that r²SCAN relaxed in our DFT code, in a cell that a learned potential had quenched. A defect's structure is a minimum from a search about one site. It needn't be the lowest there, nor its charge the stable one. The cell has one defect for about 100 O, and a uniform background cancels any charge. Its O are matched to the perfect film's by the least movement, which also names any vacant site, and a distance from the defect is from the nearest of that site and its H. r²SCAN and LAK are meta-GGAs, and HSE06 is a screened hybrid. A shift is a core electron's binding energy, as XPS sees it, less its element's mean in the perfect cell. An initial-state shift has no hole, and is that of the depth of r²SCAN's 1s level, for the metals too. A shift with the hole comes from the cost in total energy of taking an electron from one atom's O 1s, In 3d, Ga 2p or Zn 2p shell and out of the cell, while the valence electrons relax, without spin, and the atoms and the other core electrons are held. That cost less the 1s level's depth is set against its mean over eight O, or two atoms of that metal, drawn at random from the perfect cell, and the difference is added to the initial-state shift. A defect's cell is aligned with the perfect one on the levels of the half of the atoms that lie furthest from the defect. The atoms described are any hydroxyl's O, the nearest metal to any H on metal and, where electrons are trapped, the nearby metal or pair of metals whose spheres gain most s electrons in r²SCAN. Beside an H, those must also match the metals that hold the electrons in our DFT code. If that leaves no O or no metal, the most changed one is added, which is that within 4 Å whose 1s level the defect moves most, up or down. In, Ga and Zn count as bonded to O within 2.65, 2.35 and 2.5 Å, and to H within 2.45, 2.2 and 2.25, and H to O within 1.3. An initial-state shift can have the wrong sign beside a defect: in our first 450 or so defects, r²SCAN's hole added 0.4 to 1.0 eV at a hydroxyl, and took 0.3 to 1.0 eV from a metal with trapped electrons, 0.2 ± 0.1 from a hydride's metal and 0.1 ± 0.2 from an O beside a vacancy. Beside a charged defect that was alone, with no free carriers, the shifts would be roughly 0.2 eV higher for each positive charge and lower for each negative one, which can be 100% of them, and that isn't added. The few drawn atoms leave the zero of the shifts with a hole unsure by about 0.04 eV, or 8% of a shift of 0.5 eV. In five defects' cells, a cutoff of 600 eV or four k-points moved r²SCAN's shifts by at most 0.01 eV, or 2% of their mean size. Between gases, such shifts were within about 5% of those of PySCF with all electrons, though each metal had only two or three gases. No larger cell was tried, and no second code has repeated a film. Against hydroxyls' measured O 1s shifts in eight crystalline hydroxides and oxyhydroxides, r²SCAN's were 14% (0.16 eV) off on average, mostly too small, which passes our bar of 25%. LAK's and HSE06's were 12% off. In amorphous InGaZnO₄, ZnGa₂O₄ and ZnAl₂O₄, seven separations of O 1s from a metal's line, less the same in that metal's own oxide, were 92% (0.23 eV) off in r²SCAN, which misses that bar, though the sources themselves scatter by 0.1 to 0.3 eV. The shifts of metal–metal bonds in GaSe and InSe had the right sign and were 33% too small, but are too few for a test. No shift at a vacancy or a hydride was checked. Sites with no such form, which can be most of them, give no value. Two sites that lead to one form count once, and a quantity is over those that have it in all its methods. The methods share their atoms, so they can agree on a difference that is only the sample's scatter."], "members": [{"note": "Over 66 values, with a standard error of about 0.05. In 13, the form lies over another that a wider search found at its site. In 21, the form leaves a lasting rearrangement of the film. In 1, the form relaxes to another structure in HSE06.", "r²SCAN": 1.4, "LAK": 1.53, "HSE06": 1.41}, {"note": "Over 37 values, with a standard error of about 0.07. In 11, the form leaves a lasting rearrangement of the film. In 1, the form relaxes to another structure in HSE06. In 5, the form lies over another that a wider search found at its site.", "r²SCAN": 1.54, "LAK": 1.67, "HSE06": 1.57}, {"note": "Over 36 values, with a standard error of about 0.08. In 9, the form leaves a lasting rearrangement of the film. In 7, the form lies over another that a wider search found at its site. In 1, the form relaxes to another structure in HSE06.", "r²SCAN": 1.55, "LAK": 1.68, "HSE06": 1.58}, {"note": "Over 33 values, with a standard error of about 0.06. In 12, the form leaves a lasting rearrangement of the film. In 4, the form lies over another that a wider search found at its site. In 1, the form relaxes to another structure in HSE06.", "r²SCAN": 1.7, "LAK": 1.83, "HSE06": 1.74}], "agreement": {"all methods": {"on_each_member's_sign": {"agree": 4, "disagree": 0}, "on_each_pair's_order": {"agree": 5, "disagree": 0, "too_close_to_tell": 1}}, "LAK against r²SCAN": {"on_each_member's_sign": {"agree": 4, "disagree": 0}, "on_each_pair's_order": {"agree": 5, "disagree": 0, "too_close_to_tell": 1}, "mean_absolute_difference_as_percent_of_the_mean_size": 8.4, "mean_absolute_difference_in_changes_between_members_as_percent_of_their_mean_size": 0.0}, "HSE06 against r²SCAN": {"on_each_member's_sign": {"agree": 4, "disagree": 0}, "on_each_pair's_order": {"agree": 5, "disagree": 0, "too_close_to_tell": 1}, "mean_difference": 0.0275, "mean_absolute_difference_as_percent_of_the_mean_size": 1.8, "mean_absolute_difference_in_changes_between_members_as_percent_of_their_mean_size": 9.9}}}, {"quantity": "the mean over a film of the O 1s shift of a hydroxyl's O at charge −1 (with two electrons trapped on metals), with the hole, in eV", "methods_and_checks": ["Plane-wave PAW DFT in VASP 6.6.1, with the potentials In_d, Ga_d_GW, Zn, O and H, at 450 eV, in a periodic amorphous cell of about 72 metal atoms, made self-consistent at the one k-point (¼, ¼, ¼). Each run begins with a rough one in PBEsol, which in a charged cell gives a BRMIX warning, as it starts from neutral atoms. Every run is a single point at a structure that r²SCAN relaxed in our DFT code, in a cell that a learned potential had quenched. A defect's structure is a minimum from a search about one site. It needn't be the lowest there, nor its charge the stable one. The cell has one defect for about 100 O, and a uniform background cancels any charge. Its O are matched to the perfect film's by the least movement, which also names any vacant site, and a distance from the defect is from the nearest of that site and its H. r²SCAN and LAK are meta-GGAs, and HSE06 is a screened hybrid. A shift is a core electron's binding energy, as XPS sees it, less its element's mean in the perfect cell. An initial-state shift has no hole, and is that of the depth of r²SCAN's 1s level, for the metals too. A shift with the hole comes from the cost in total energy of taking an electron from one atom's O 1s, In 3d, Ga 2p or Zn 2p shell and out of the cell, while the valence electrons relax, without spin, and the atoms and the other core electrons are held. That cost less the 1s level's depth is set against its mean over eight O, or two atoms of that metal, drawn at random from the perfect cell, and the difference is added to the initial-state shift. A defect's cell is aligned with the perfect one on the levels of the half of the atoms that lie furthest from the defect. The atoms described are any hydroxyl's O, the nearest metal to any H on metal and, where electrons are trapped, the nearby metal or pair of metals whose spheres gain most s electrons in r²SCAN. Beside an H, those must also match the metals that hold the electrons in our DFT code. If that leaves no O or no metal, the most changed one is added, which is that within 4 Å whose 1s level the defect moves most, up or down. In, Ga and Zn count as bonded to O within 2.65, 2.35 and 2.5 Å, and to H within 2.45, 2.2 and 2.25, and H to O within 1.3. An initial-state shift can have the wrong sign beside a defect: in our first 450 or so defects, r²SCAN's hole added 0.4 to 1.0 eV at a hydroxyl, and took 0.3 to 1.0 eV from a metal with trapped electrons, 0.2 ± 0.1 from a hydride's metal and 0.1 ± 0.2 from an O beside a vacancy. Beside a charged defect that was alone, with no free carriers, the shifts would be roughly 0.2 eV higher for each positive charge and lower for each negative one, which can be 100% of them, and that isn't added. The few drawn atoms leave the zero of the shifts with a hole unsure by about 0.04 eV, or 8% of a shift of 0.5 eV. In five defects' cells, a cutoff of 600 eV or four k-points moved r²SCAN's shifts by at most 0.01 eV, or 2% of their mean size. Between gases, such shifts were within about 5% of those of PySCF with all electrons, though each metal had only two or three gases. No larger cell was tried, and no second code has repeated a film. Against hydroxyls' measured O 1s shifts in eight crystalline hydroxides and oxyhydroxides, r²SCAN's were 14% (0.16 eV) off on average, mostly too small, which passes our bar of 25%. LAK's and HSE06's were 12% off. In amorphous InGaZnO₄, ZnGa₂O₄ and ZnAl₂O₄, seven separations of O 1s from a metal's line, less the same in that metal's own oxide, were 92% (0.23 eV) off in r²SCAN, which misses that bar, though the sources themselves scatter by 0.1 to 0.3 eV. The shifts of metal–metal bonds in GaSe and InSe had the right sign and were 33% too small, but are too few for a test. No shift at a vacancy or a hydride was checked. Sites with no such form, which can be most of them, give no value. Two sites that lead to one form count once, and a quantity is over those that have it in all its methods. The methods share their atoms, so they can agree on a difference that is only the sample's scatter."], "members": [{"note": "Over 64 values, with a standard error of about 0.06. In 30, the form is shallow in r²SCAN, and may ionise in a larger cell. In 41, the form leaves a lasting rearrangement of the film. In 15, the form lies over another that a wider search found at its site. In 64, the form is of a sort that in HSE06 is almost never as stable as charge +1, except in Ga-rich films with no In. In 4, the form relaxes to another structure in HSE06.", "r²SCAN": 1.1, "LAK": 1.21, "HSE06": 1.08}, {"note": "Over 32 values, with a standard error of about 0.11. In 10, the form is shallow in r²SCAN, and may ionise in a larger cell. In 21, the form leaves a lasting rearrangement of the film. In 32, the form is of a sort that in HSE06 is almost never as stable as charge +1, except in Ga-rich films with no In. In 2, the form relaxes to another structure in HSE06. In 4, the form lies over another that a wider search found at its site.", "r²SCAN": 1.03, "LAK": 1.15, "HSE06": 1.02}, {"note": "Over 34 values, with a standard error of about 0.07. In 8, the form is shallow in r²SCAN, and may ionise in a larger cell. In 23, the form leaves a lasting rearrangement of the film. In 4, the form lies over another that a wider search found at its site. In 34, the form is of a sort that in HSE06 is almost never as stable as charge +1, except in Ga-rich films with no In. In 2, the form relaxes to another structure in HSE06.", "r²SCAN": 1.03, "LAK": 1.14, "HSE06": 1.02}, {"note": "Over 34 values, with a standard error of about 0.09. In 15, the form leaves a lasting rearrangement of the film. In 34, the form is of a sort that in HSE06 is almost never as stable as charge +1, except in Ga-rich films with no In. In 13, the form is shallow in r²SCAN, and may ionise in a larger cell. In 6, the form lies over another that a wider search found at its site. In 1, the form relaxes to another structure in HSE06.", "r²SCAN": 1.09, "LAK": 1.21, "HSE06": 1.08}], "agreement": {"all methods": {"on_each_member's_sign": {"agree": 4, "disagree": 0}, "on_each_pair's_order": {"agree": 0, "disagree": 0, "too_close_to_tell": 6}}, "LAK against r²SCAN": {"on_each_member's_sign": {"agree": 4, "disagree": 0}, "on_each_pair's_order": {"agree": 0, "disagree": 0, "too_close_to_tell": 6}, "mean_difference": 0.115, "mean_absolute_difference_as_percent_of_the_mean_size": 10.8, "mean_absolute_difference_in_changes_between_members_as_percent_of_their_mean_size": null}, "HSE06 against r²SCAN": {"on_each_member's_sign": {"agree": 4, "disagree": 0}, "on_each_pair's_order": {"agree": 0, "disagree": 0, "too_close_to_tell": 6}, "mean_difference": -0.0125, "mean_absolute_difference_as_percent_of_the_mean_size": 1.2, "mean_absolute_difference_in_changes_between_members_as_percent_of_their_mean_size": null}}}, {"quantity": "the mean over a film of the O 1s shift of the most changed O within 4 Å at charge −1, with the hole, in eV", "methods_and_checks": ["Plane-wave PAW DFT in VASP 6.6.1, with the potentials In_d, Ga_d_GW, Zn, O and H, at 450 eV, in a periodic amorphous cell of about 72 metal atoms, made self-consistent at the one k-point (¼, ¼, ¼). Each run begins with a rough one in PBEsol, which in a charged cell gives a BRMIX warning, as it starts from neutral atoms. Every run is a single point at a structure that r²SCAN relaxed in our DFT code, in a cell that a learned potential had quenched. A defect's structure is a minimum from a search about one site. It needn't be the lowest there, nor its charge the stable one. The cell has one defect for about 100 O, and a uniform background cancels any charge. Its O are matched to the perfect film's by the least movement, which also names any vacant site, and a distance from the defect is from the nearest of that site and its H. r²SCAN and LAK are meta-GGAs, and HSE06 is a screened hybrid. A shift is a core electron's binding energy, as XPS sees it, less its element's mean in the perfect cell. An initial-state shift has no hole, and is that of the depth of r²SCAN's 1s level, for the metals too. A shift with the hole comes from the cost in total energy of taking an electron from one atom's O 1s, In 3d, Ga 2p or Zn 2p shell and out of the cell, while the valence electrons relax, without spin, and the atoms and the other core electrons are held. That cost less the 1s level's depth is set against its mean over eight O, or two atoms of that metal, drawn at random from the perfect cell, and the difference is added to the initial-state shift. A defect's cell is aligned with the perfect one on the levels of the half of the atoms that lie furthest from the defect. The atoms described are any hydroxyl's O, the nearest metal to any H on metal and, where electrons are trapped, the nearby metal or pair of metals whose spheres gain most s electrons in r²SCAN. Beside an H, those must also match the metals that hold the electrons in our DFT code. If that leaves no O or no metal, the most changed one is added, which is that within 4 Å whose 1s level the defect moves most, up or down. In, Ga and Zn count as bonded to O within 2.65, 2.35 and 2.5 Å, and to H within 2.45, 2.2 and 2.25, and H to O within 1.3. An initial-state shift can have the wrong sign beside a defect: in our first 450 or so defects, r²SCAN's hole added 0.4 to 1.0 eV at a hydroxyl, and took 0.3 to 1.0 eV from a metal with trapped electrons, 0.2 ± 0.1 from a hydride's metal and 0.1 ± 0.2 from an O beside a vacancy. Beside a charged defect that was alone, with no free carriers, the shifts would be roughly 0.2 eV higher for each positive charge and lower for each negative one, which can be 100% of them, and that isn't added. The few drawn atoms leave the zero of the shifts with a hole unsure by about 0.04 eV, or 8% of a shift of 0.5 eV. In five defects' cells, a cutoff of 600 eV or four k-points moved r²SCAN's shifts by at most 0.01 eV, or 2% of their mean size. Between gases, such shifts were within about 5% of those of PySCF with all electrons, though each metal had only two or three gases. No larger cell was tried, and no second code has repeated a film. Against hydroxyls' measured O 1s shifts in eight crystalline hydroxides and oxyhydroxides, r²SCAN's were 14% (0.16 eV) off on average, mostly too small, which passes our bar of 25%. LAK's and HSE06's were 12% off. In amorphous InGaZnO₄, ZnGa₂O₄ and ZnAl₂O₄, seven separations of O 1s from a metal's line, less the same in that metal's own oxide, were 92% (0.23 eV) off in r²SCAN, which misses that bar, though the sources themselves scatter by 0.1 to 0.3 eV. The shifts of metal–metal bonds in GaSe and InSe had the right sign and were 33% too small, but are too few for a test. No shift at a vacancy or a hydride was checked. Sites with no such form, which can be most of them, give no value. Two sites that lead to one form count once, and a quantity is over those that have it in all its methods. The methods share their atoms, so they can agree on a difference that is only the sample's scatter."], "members": [{"note": "Over 66 values, with a standard error of about 0.06. In 5, the form lies over another that a wider search found at its site. In 66, the form is of a sort that usually isn't the lowest at this charge. In 22, the form leaves a lasting rearrangement of the film. In 3, the form relaxes to another structure in HSE06.", "r²SCAN": -0.31, "LAK": -0.32, "HSE06": -0.32}, {"note": "Over 32 values, with a standard error of about 0.06. In 32, the form is of a sort that usually isn't the lowest at this charge. In 8, the form leaves a lasting rearrangement of the film. In 1, the form lies over another that a wider search found at its site.", "r²SCAN": -0.42, "LAK": -0.43}, {"note": "Over 32 values, with a standard error of about 0.08. In 9, the form leaves a lasting rearrangement of the film. In 32, the form is of a sort that usually isn't the lowest at this charge. In 1, the form relaxes to another structure in HSE06."}, {"note": "Over 32 values, with a standard error of about 0.08. In 32, the form is of a sort that usually isn't the lowest at this charge. In 9, the form leaves a lasting rearrangement of the film. In 1, the form lies over another that a wider search found at its site. In 2, the form relaxes to another structure in HSE06."}]}, {"quantity": "the mean over a film of the Zn 2p shift of a metal with a share of the trapped electrons at charge −1 (with two electrons trapped on metals), with the hole, in eV", "methods_and_checks": ["Plane-wave PAW DFT in VASP 6.6.1, with the potentials In_d, Ga_d_GW, Zn, O and H, at 450 eV, in a periodic amorphous cell of about 72 metal atoms, made self-consistent at the one k-point (¼, ¼, ¼). Each run begins with a rough one in PBEsol, which in a charged cell gives a BRMIX warning, as it starts from neutral atoms. Every run is a single point at a structure that r²SCAN relaxed in our DFT code, in a cell that a learned potential had quenched. A defect's structure is a minimum from a search about one site. It needn't be the lowest there, nor its charge the stable one. The cell has one defect for about 100 O, and a uniform background cancels any charge. Its O are matched to the perfect film's by the least movement, which also names any vacant site, and a distance from the defect is from the nearest of that site and its H. r²SCAN and LAK are meta-GGAs, and HSE06 is a screened hybrid. A shift is a core electron's binding energy, as XPS sees it, less its element's mean in the perfect cell. An initial-state shift has no hole, and is that of the depth of r²SCAN's 1s level, for the metals too. A shift with the hole comes from the cost in total energy of taking an electron from one atom's O 1s, In 3d, Ga 2p or Zn 2p shell and out of the cell, while the valence electrons relax, without spin, and the atoms and the other core electrons are held. That cost less the 1s level's depth is set against its mean over eight O, or two atoms of that metal, drawn at random from the perfect cell, and the difference is added to the initial-state shift. A defect's cell is aligned with the perfect one on the levels of the half of the atoms that lie furthest from the defect. The atoms described are any hydroxyl's O, the nearest metal to any H on metal and, where electrons are trapped, the nearby metal or pair of metals whose spheres gain most s electrons in r²SCAN. Beside an H, those must also match the metals that hold the electrons in our DFT code. If that leaves no O or no metal, the most changed one is added, which is that within 4 Å whose 1s level the defect moves most, up or down. In, Ga and Zn count as bonded to O within 2.65, 2.35 and 2.5 Å, and to H within 2.45, 2.2 and 2.25, and H to O within 1.3. An initial-state shift can have the wrong sign beside a defect: in our first 450 or so defects, r²SCAN's hole added 0.4 to 1.0 eV at a hydroxyl, and took 0.3 to 1.0 eV from a metal with trapped electrons, 0.2 ± 0.1 from a hydride's metal and 0.1 ± 0.2 from an O beside a vacancy. Beside a charged defect that was alone, with no free carriers, the shifts would be roughly 0.2 eV higher for each positive charge and lower for each negative one, which can be 100% of them, and that isn't added. The few drawn atoms leave the zero of the shifts with a hole unsure by about 0.04 eV, or 8% of a shift of 0.5 eV. In five defects' cells, a cutoff of 600 eV or four k-points moved r²SCAN's shifts by at most 0.01 eV, or 2% of their mean size. Between gases, such shifts were within about 5% of those of PySCF with all electrons, though each metal had only two or three gases. No larger cell was tried, and no second code has repeated a film. Against hydroxyls' measured O 1s shifts in eight crystalline hydroxides and oxyhydroxides, r²SCAN's were 14% (0.16 eV) off on average, mostly too small, which passes our bar of 25%. LAK's and HSE06's were 12% off. In amorphous InGaZnO₄, ZnGa₂O₄ and ZnAl₂O₄, seven separations of O 1s from a metal's line, less the same in that metal's own oxide, were 92% (0.23 eV) off in r²SCAN, which misses that bar, though the sources themselves scatter by 0.1 to 0.3 eV. The shifts of metal–metal bonds in GaSe and InSe had the right sign and were 33% too small, but are too few for a test. No shift at a vacancy or a hydride was checked. Sites with no such form, which can be most of them, give no value. Two sites that lead to one form count once, and a quantity is over those that have it in all its methods. The methods share their atoms, so they can agree on a difference that is only the sample's scatter."], "members": [{"note": "Over 24 values, with a standard error of about 0.07. In 5, the form lies over another that a wider search found at its site. In 24, the form is of a sort that in HSE06 is almost never as stable as charge +1, except in Ga-rich films with no In. In 10, the form is shallow in r²SCAN, and may ionise in a larger cell. In 13, the form leaves a lasting rearrangement of the film. In 1, the form relaxes to another structure in HSE06.", "r²SCAN": -0.1}, {"note": "Over 8 values, with a standard error of about 0.07. In 6, the form is shallow in r²SCAN, and may ionise in a larger cell. In 8, the form is of a sort that in HSE06 is almost never as stable as charge +1, except in Ga-rich films with no In. In 4, the form leaves a lasting rearrangement of the film.", "HSE06": -0.33}, {"note": "Over 5 values, with a standard error of about 0.15. In 1, the form is shallow in r²SCAN, and may ionise in a larger cell. In 4, the form leaves a lasting rearrangement of the film. In 5, the form is of a sort that in HSE06 is almost never as stable as charge +1, except in Ga-rich films with no In."}, {"note": "Over 8 values, with a standard error of about 0.08. In 4, the form is shallow in r²SCAN, and may ionise in a larger cell. In 4, the form leaves a lasting rearrangement of the film. In 8, the form is of a sort that in HSE06 is almost never as stable as charge +1, except in Ga-rich films with no In. In 3, the form lies over another that a wider search found at its site. In 1, the form relaxes to another structure in HSE06."}]}, {"quantity": "the mean over a film of the Zn 2p shift of the most changed metal within 4 Å at charge +1, with the hole, in eV", "methods_and_checks": ["Plane-wave PAW DFT in VASP 6.6.1, with the potentials In_d, Ga_d_GW, Zn, O and H, at 450 eV, in a periodic amorphous cell of about 72 metal atoms, made self-consistent at the one k-point (¼, ¼, ¼). Each run begins with a rough one in PBEsol, which in a charged cell gives a BRMIX warning, as it starts from neutral atoms. Every run is a single point at a structure that r²SCAN relaxed in our DFT code, in a cell that a learned potential had quenched. A defect's structure is a minimum from a search about one site. It needn't be the lowest there, nor its charge the stable one. The cell has one defect for about 100 O, and a uniform background cancels any charge. Its O are matched to the perfect film's by the least movement, which also names any vacant site, and a distance from the defect is from the nearest of that site and its H. r²SCAN and LAK are meta-GGAs, and HSE06 is a screened hybrid. A shift is a core electron's binding energy, as XPS sees it, less its element's mean in the perfect cell. An initial-state shift has no hole, and is that of the depth of r²SCAN's 1s level, for the metals too. A shift with the hole comes from the cost in total energy of taking an electron from one atom's O 1s, In 3d, Ga 2p or Zn 2p shell and out of the cell, while the valence electrons relax, without spin, and the atoms and the other core electrons are held. That cost less the 1s level's depth is set against its mean over eight O, or two atoms of that metal, drawn at random from the perfect cell, and the difference is added to the initial-state shift. A defect's cell is aligned with the perfect one on the levels of the half of the atoms that lie furthest from the defect. The atoms described are any hydroxyl's O, the nearest metal to any H on metal and, where electrons are trapped, the nearby metal or pair of metals whose spheres gain most s electrons in r²SCAN. Beside an H, those must also match the metals that hold the electrons in our DFT code. If that leaves no O or no metal, the most changed one is added, which is that within 4 Å whose 1s level the defect moves most, up or down. In, Ga and Zn count as bonded to O within 2.65, 2.35 and 2.5 Å, and to H within 2.45, 2.2 and 2.25, and H to O within 1.3. An initial-state shift can have the wrong sign beside a defect: in our first 450 or so defects, r²SCAN's hole added 0.4 to 1.0 eV at a hydroxyl, and took 0.3 to 1.0 eV from a metal with trapped electrons, 0.2 ± 0.1 from a hydride's metal and 0.1 ± 0.2 from an O beside a vacancy. Beside a charged defect that was alone, with no free carriers, the shifts would be roughly 0.2 eV higher for each positive charge and lower for each negative one, which can be 100% of them, and that isn't added. The few drawn atoms leave the zero of the shifts with a hole unsure by about 0.04 eV, or 8% of a shift of 0.5 eV. In five defects' cells, a cutoff of 600 eV or four k-points moved r²SCAN's shifts by at most 0.01 eV, or 2% of their mean size. Between gases, such shifts were within about 5% of those of PySCF with all electrons, though each metal had only two or three gases. No larger cell was tried, and no second code has repeated a film. Against hydroxyls' measured O 1s shifts in eight crystalline hydroxides and oxyhydroxides, r²SCAN's were 14% (0.16 eV) off on average, mostly too small, which passes our bar of 25%. LAK's and HSE06's were 12% off. In amorphous InGaZnO₄, ZnGa₂O₄ and ZnAl₂O₄, seven separations of O 1s from a metal's line, less the same in that metal's own oxide, were 92% (0.23 eV) off in r²SCAN, which misses that bar, though the sources themselves scatter by 0.1 to 0.3 eV. The shifts of metal–metal bonds in GaSe and InSe had the right sign and were 33% too small, but are too few for a test. No shift at a vacancy or a hydride was checked. Sites with no such form, which can be most of them, give no value. Two sites that lead to one form count once, and a quantity is over those that have it in all its methods. The methods share their atoms, so they can agree on a difference that is only the sample's scatter."], "members": [{"note": "Over 27 values, with a standard error of about 0.06. In 8, the form lies over another that a wider search found at its site. In 9, the form leaves a lasting rearrangement of the film. In 1, the form relaxes to another structure in HSE06."}, {"note": "Over 13 values, with a standard error of about 0.07. In 3, the form leaves a lasting rearrangement of the film. In 1, the form relaxes to another structure in HSE06. In 3, the form lies over another that a wider search found at its site.", "r²SCAN": 0.32, "LAK": 0.33, "HSE06": 0.35}, {"note": "Over 16 values, with a standard error of about 0.08. In 3, the form lies over another that a wider search found at its site. In 4, the form leaves a lasting rearrangement of the film.", "r²SCAN": 0.33, "LAK": 0.33}, {"note": "Over 12 values, with a standard error of about 0.09. In 4, the form leaves a lasting rearrangement of the film. In 2, the form lies over another that a wider search found at its site. In 1, the form relaxes to another structure in HSE06.", "r²SCAN": 0.38, "LAK": 0.38, "HSE06": 0.4}]}, {"quantity": "the mean over a film of the Zn 2p shift of the nearest metal to an H on metal at charge −1, with the hole, in eV", "methods_and_checks": ["Plane-wave PAW DFT in VASP 6.6.1, with the potentials In_d, Ga_d_GW, Zn, O and H, at 450 eV, in a periodic amorphous cell of about 72 metal atoms, made self-consistent at the one k-point (¼, ¼, ¼). Each run begins with a rough one in PBEsol, which in a charged cell gives a BRMIX warning, as it starts from neutral atoms. Every run is a single point at a structure that r²SCAN relaxed in our DFT code, in a cell that a learned potential had quenched. A defect's structure is a minimum from a search about one site. It needn't be the lowest there, nor its charge the stable one. The cell has one defect for about 100 O, and a uniform background cancels any charge. Its O are matched to the perfect film's by the least movement, which also names any vacant site, and a distance from the defect is from the nearest of that site and its H. r²SCAN and LAK are meta-GGAs, and HSE06 is a screened hybrid. A shift is a core electron's binding energy, as XPS sees it, less its element's mean in the perfect cell. An initial-state shift has no hole, and is that of the depth of r²SCAN's 1s level, for the metals too. A shift with the hole comes from the cost in total energy of taking an electron from one atom's O 1s, In 3d, Ga 2p or Zn 2p shell and out of the cell, while the valence electrons relax, without spin, and the atoms and the other core electrons are held. That cost less the 1s level's depth is set against its mean over eight O, or two atoms of that metal, drawn at random from the perfect cell, and the difference is added to the initial-state shift. A defect's cell is aligned with the perfect one on the levels of the half of the atoms that lie furthest from the defect. The atoms described are any hydroxyl's O, the nearest metal to any H on metal and, where electrons are trapped, the nearby metal or pair of metals whose spheres gain most s electrons in r²SCAN. Beside an H, those must also match the metals that hold the electrons in our DFT code. If that leaves no O or no metal, the most changed one is added, which is that within 4 Å whose 1s level the defect moves most, up or down. In, Ga and Zn count as bonded to O within 2.65, 2.35 and 2.5 Å, and to H within 2.45, 2.2 and 2.25, and H to O within 1.3. An initial-state shift can have the wrong sign beside a defect: in our first 450 or so defects, r²SCAN's hole added 0.4 to 1.0 eV at a hydroxyl, and took 0.3 to 1.0 eV from a metal with trapped electrons, 0.2 ± 0.1 from a hydride's metal and 0.1 ± 0.2 from an O beside a vacancy. Beside a charged defect that was alone, with no free carriers, the shifts would be roughly 0.2 eV higher for each positive charge and lower for each negative one, which can be 100% of them, and that isn't added. The few drawn atoms leave the zero of the shifts with a hole unsure by about 0.04 eV, or 8% of a shift of 0.5 eV. In five defects' cells, a cutoff of 600 eV or four k-points moved r²SCAN's shifts by at most 0.01 eV, or 2% of their mean size. Between gases, such shifts were within about 5% of those of PySCF with all electrons, though each metal had only two or three gases. No larger cell was tried, and no second code has repeated a film. Against hydroxyls' measured O 1s shifts in eight crystalline hydroxides and oxyhydroxides, r²SCAN's were 14% (0.16 eV) off on average, mostly too small, which passes our bar of 25%. LAK's and HSE06's were 12% off. In amorphous InGaZnO₄, ZnGa₂O₄ and ZnAl₂O₄, seven separations of O 1s from a metal's line, less the same in that metal's own oxide, were 92% (0.23 eV) off in r²SCAN, which misses that bar, though the sources themselves scatter by 0.1 to 0.3 eV. The shifts of metal–metal bonds in GaSe and InSe had the right sign and were 33% too small, but are too few for a test. No shift at a vacancy or a hydride was checked. Sites with no such form, which can be most of them, give no value. Two sites that lead to one form count once, and a quantity is over those that have it in all its methods. The methods share their atoms, so they can agree on a difference that is only the sample's scatter."], "members": [{"note": "Over 31 values, with a standard error of about 0.04. In 31, the form is of a sort that usually isn't the lowest at this charge. In 9, the form leaves a lasting rearrangement of the film. In 2, the form lies over another that a wider search found at its site.", "r²SCAN": -0.04, "LAK": -0.06, "HSE06": -0.06}, {"note": "Over 15 values, with a standard error of about 0.07. In 15, the form is of a sort that usually isn't the lowest at this charge. In 1, the form leaves a lasting rearrangement of the film.", "r²SCAN": -0.06, "LAK": -0.08, "HSE06": -0.1}, {"note": "Over 12 values, with a standard error of about 0.10. In 6, the form leaves a lasting rearrangement of the film. In 12, the form is of a sort that usually isn't the lowest at this charge. In 1, the form relaxes to another structure in HSE06."}, {"note": "Over 7 values, with a standard error of about 0.17. In 7, the form is of a sort that usually isn't the lowest at this charge. In 4, the form leaves a lasting rearrangement of the film. In 1, the form lies over another that a wider search found at its site."}]}, {"quantity": "the mean over a film of the change from the perfect film in the mean initial-state shift of the O other than a hydroxyl's within 4 Å of the defect at charge +1, in eV", "methods_and_checks": ["Plane-wave PAW DFT in VASP 6.6.1, with the potentials In_d, Ga_d_GW, Zn, O and H, at 450 eV, in a periodic amorphous cell of about 72 metal atoms, made self-consistent at the one k-point (¼, ¼, ¼). Each run begins with a rough one in PBEsol, which in a charged cell gives a BRMIX warning, as it starts from neutral atoms. Every run is a single point at a structure that r²SCAN relaxed in our DFT code, in a cell that a learned potential had quenched. A defect's structure is a minimum from a search about one site. It needn't be the lowest there, nor its charge the stable one. The cell has one defect for about 100 O, and a uniform background cancels any charge. Its O are matched to the perfect film's by the least movement, which also names any vacant site, and a distance from the defect is from the nearest of that site and its H. r²SCAN and LAK are meta-GGAs, and HSE06 is a screened hybrid. A shift is a core electron's binding energy, as XPS sees it, less its element's mean in the perfect cell. An initial-state shift has no hole, and is that of the depth of r²SCAN's 1s level, for the metals too. A shift with the hole comes from the cost in total energy of taking an electron from one atom's O 1s, In 3d, Ga 2p or Zn 2p shell and out of the cell, while the valence electrons relax, without spin, and the atoms and the other core electrons are held. That cost less the 1s level's depth is set against its mean over eight O, or two atoms of that metal, drawn at random from the perfect cell, and the difference is added to the initial-state shift. A defect's cell is aligned with the perfect one on the levels of the half of the atoms that lie furthest from the defect. The atoms described are any hydroxyl's O, the nearest metal to any H on metal and, where electrons are trapped, the nearby metal or pair of metals whose spheres gain most s electrons in r²SCAN. Beside an H, those must also match the metals that hold the electrons in our DFT code. If that leaves no O or no metal, the most changed one is added, which is that within 4 Å whose 1s level the defect moves most, up or down. In, Ga and Zn count as bonded to O within 2.65, 2.35 and 2.5 Å, and to H within 2.45, 2.2 and 2.25, and H to O within 1.3. An initial-state shift can have the wrong sign beside a defect: in our first 450 or so defects, r²SCAN's hole added 0.4 to 1.0 eV at a hydroxyl, and took 0.3 to 1.0 eV from a metal with trapped electrons, 0.2 ± 0.1 from a hydride's metal and 0.1 ± 0.2 from an O beside a vacancy. Beside a charged defect that was alone, with no free carriers, the shifts would be roughly 0.2 eV higher for each positive charge and lower for each negative one, which can be 100% of them, and that isn't added. The few drawn atoms leave the zero of the shifts with a hole unsure by about 0.04 eV, or 8% of a shift of 0.5 eV. In five defects' cells, a cutoff of 600 eV or four k-points moved r²SCAN's shifts by at most 0.01 eV, or 2% of their mean size. Between gases, such shifts were within about 5% of those of PySCF with all electrons, though each metal had only two or three gases. No larger cell was tried, and no second code has repeated a film. Against hydroxyls' measured O 1s shifts in eight crystalline hydroxides and oxyhydroxides, r²SCAN's were 14% (0.16 eV) off on average, mostly too small, which passes our bar of 25%. LAK's and HSE06's were 12% off. In amorphous InGaZnO₄, ZnGa₂O₄ and ZnAl₂O₄, seven separations of O 1s from a metal's line, less the same in that metal's own oxide, were 92% (0.23 eV) off in r²SCAN, which misses that bar, though the sources themselves scatter by 0.1 to 0.3 eV. The shifts of metal–metal bonds in GaSe and InSe had the right sign and were 33% too small, but are too few for a test. No shift at a vacancy or a hydride was checked. Sites with no such form, which can be most of them, give no value. Two sites that lead to one form count once, and a quantity is over those that have it in all its methods. The methods share their atoms, so they can agree on a difference that is only the sample's scatter."], "members": [{"note": "Over 66 values, with a standard error of about 0.01. In 13, the form lies over another that a wider search found at its site. In 21, the form leaves a lasting rearrangement of the film. In 1, the form relaxes to another structure in HSE06.", "r²SCAN": 0.08}, {"note": "Over 37 values, with a standard error of about 0.01. In 11, the form leaves a lasting rearrangement of the film. In 1, the form relaxes to another structure in HSE06. In 5, the form lies over another that a wider search found at its site.", "r²SCAN": 0.1}, {"note": "Over 36 values, with a standard error of about 0.01. In 9, the form leaves a lasting rearrangement of the film. In 7, the form lies over another that a wider search found at its site. In 1, the form relaxes to another structure in HSE06."}, {"note": "Over 33 values, with a standard error of about 0.02. In 12, the form leaves a lasting rearrangement of the film. In 4, the form lies over another that a wider search found at its site. In 1, the form relaxes to another structure in HSE06."}]}, {"quantity": "the mean over a film of the change from the perfect film in the mean initial-state shift of the O other than a hydroxyl's within 4 Å of the defect at charge −1 (with two electrons trapped on metals), in eV", "methods_and_checks": ["Plane-wave PAW DFT in VASP 6.6.1, with the potentials In_d, Ga_d_GW, Zn, O and H, at 450 eV, in a periodic amorphous cell of about 72 metal atoms, made self-consistent at the one k-point (¼, ¼, ¼). Each run begins with a rough one in PBEsol, which in a charged cell gives a BRMIX warning, as it starts from neutral atoms. Every run is a single point at a structure that r²SCAN relaxed in our DFT code, in a cell that a learned potential had quenched. A defect's structure is a minimum from a search about one site. It needn't be the lowest there, nor its charge the stable one. The cell has one defect for about 100 O, and a uniform background cancels any charge. Its O are matched to the perfect film's by the least movement, which also names any vacant site, and a distance from the defect is from the nearest of that site and its H. r²SCAN and LAK are meta-GGAs, and HSE06 is a screened hybrid. A shift is a core electron's binding energy, as XPS sees it, less its element's mean in the perfect cell. An initial-state shift has no hole, and is that of the depth of r²SCAN's 1s level, for the metals too. A shift with the hole comes from the cost in total energy of taking an electron from one atom's O 1s, In 3d, Ga 2p or Zn 2p shell and out of the cell, while the valence electrons relax, without spin, and the atoms and the other core electrons are held. That cost less the 1s level's depth is set against its mean over eight O, or two atoms of that metal, drawn at random from the perfect cell, and the difference is added to the initial-state shift. A defect's cell is aligned with the perfect one on the levels of the half of the atoms that lie furthest from the defect. The atoms described are any hydroxyl's O, the nearest metal to any H on metal and, where electrons are trapped, the nearby metal or pair of metals whose spheres gain most s electrons in r²SCAN. Beside an H, those must also match the metals that hold the electrons in our DFT code. If that leaves no O or no metal, the most changed one is added, which is that within 4 Å whose 1s level the defect moves most, up or down. In, Ga and Zn count as bonded to O within 2.65, 2.35 and 2.5 Å, and to H within 2.45, 2.2 and 2.25, and H to O within 1.3. An initial-state shift can have the wrong sign beside a defect: in our first 450 or so defects, r²SCAN's hole added 0.4 to 1.0 eV at a hydroxyl, and took 0.3 to 1.0 eV from a metal with trapped electrons, 0.2 ± 0.1 from a hydride's metal and 0.1 ± 0.2 from an O beside a vacancy. Beside a charged defect that was alone, with no free carriers, the shifts would be roughly 0.2 eV higher for each positive charge and lower for each negative one, which can be 100% of them, and that isn't added. The few drawn atoms leave the zero of the shifts with a hole unsure by about 0.04 eV, or 8% of a shift of 0.5 eV. In five defects' cells, a cutoff of 600 eV or four k-points moved r²SCAN's shifts by at most 0.01 eV, or 2% of their mean size. Between gases, such shifts were within about 5% of those of PySCF with all electrons, though each metal had only two or three gases. No larger cell was tried, and no second code has repeated a film. Against hydroxyls' measured O 1s shifts in eight crystalline hydroxides and oxyhydroxides, r²SCAN's were 14% (0.16 eV) off on average, mostly too small, which passes our bar of 25%. LAK's and HSE06's were 12% off. In amorphous InGaZnO₄, ZnGa₂O₄ and ZnAl₂O₄, seven separations of O 1s from a metal's line, less the same in that metal's own oxide, were 92% (0.23 eV) off in r²SCAN, which misses that bar, though the sources themselves scatter by 0.1 to 0.3 eV. The shifts of metal–metal bonds in GaSe and InSe had the right sign and were 33% too small, but are too few for a test. No shift at a vacancy or a hydride was checked. Sites with no such form, which can be most of them, give no value. Two sites that lead to one form count once, and a quantity is over those that have it in all its methods. The methods share their atoms, so they can agree on a difference that is only the sample's scatter."], "members": [{"note": "Over 64 values, with a standard error of about 0.01. In 30, the form is shallow in r²SCAN, and may ionise in a larger cell. In 41, the form leaves a lasting rearrangement of the film. In 15, the form lies over another that a wider search found at its site. In 64, the form is of a sort that in HSE06 is almost never as stable as charge +1, except in Ga-rich films with no In. In 4, the form relaxes to another structure in HSE06.", "r²SCAN": -0.05}, {"note": "Over 32 values, with a standard error of about 0.02. In 10, the form is shallow in r²SCAN, and may ionise in a larger cell. In 21, the form leaves a lasting rearrangement of the film. In 32, the form is of a sort that in HSE06 is almost never as stable as charge +1, except in Ga-rich films with no In. In 2, the form relaxes to another structure in HSE06. In 4, the form lies over another that a wider search found at its site.", "r²SCAN": -0.09}, {"note": "Over 34 values, with a standard error of about 0.02. In 8, the form is shallow in r²SCAN, and may ionise in a larger cell. In 23, the form leaves a lasting rearrangement of the film. In 4, the form lies over another that a wider search found at its site. In 34, the form is of a sort that in HSE06 is almost never as stable as charge +1, except in Ga-rich films with no In. In 2, the form relaxes to another structure in HSE06.", "r²SCAN": -0.09}, {"note": "Over 34 values, with a standard error of about 0.02. In 15, the form leaves a lasting rearrangement of the film. In 34, the form is of a sort that in HSE06 is almost never as stable as charge +1, except in Ga-rich films with no In. In 13, the form is shallow in r²SCAN, and may ionise in a larger cell. In 6, the form lies over another that a wider search found at its site. In 1, the form relaxes to another structure in HSE06."}]}, {"quantity": "the mean over a film of the change from the perfect film in the mean initial-state shift of the O within 4 Å of the defect at charge −1, in eV", "methods_and_checks": ["Plane-wave PAW DFT in VASP 6.6.1, with the potentials In_d, Ga_d_GW, Zn, O and H, at 450 eV, in a periodic amorphous cell of about 72 metal atoms, made self-consistent at the one k-point (¼, ¼, ¼). Each run begins with a rough one in PBEsol, which in a charged cell gives a BRMIX warning, as it starts from neutral atoms. Every run is a single point at a structure that r²SCAN relaxed in our DFT code, in a cell that a learned potential had quenched. A defect's structure is a minimum from a search about one site. It needn't be the lowest there, nor its charge the stable one. The cell has one defect for about 100 O, and a uniform background cancels any charge. Its O are matched to the perfect film's by the least movement, which also names any vacant site, and a distance from the defect is from the nearest of that site and its H. r²SCAN and LAK are meta-GGAs, and HSE06 is a screened hybrid. A shift is a core electron's binding energy, as XPS sees it, less its element's mean in the perfect cell. An initial-state shift has no hole, and is that of the depth of r²SCAN's 1s level, for the metals too. A shift with the hole comes from the cost in total energy of taking an electron from one atom's O 1s, In 3d, Ga 2p or Zn 2p shell and out of the cell, while the valence electrons relax, without spin, and the atoms and the other core electrons are held. That cost less the 1s level's depth is set against its mean over eight O, or two atoms of that metal, drawn at random from the perfect cell, and the difference is added to the initial-state shift. A defect's cell is aligned with the perfect one on the levels of the half of the atoms that lie furthest from the defect. The atoms described are any hydroxyl's O, the nearest metal to any H on metal and, where electrons are trapped, the nearby metal or pair of metals whose spheres gain most s electrons in r²SCAN. Beside an H, those must also match the metals that hold the electrons in our DFT code. If that leaves no O or no metal, the most changed one is added, which is that within 4 Å whose 1s level the defect moves most, up or down. In, Ga and Zn count as bonded to O within 2.65, 2.35 and 2.5 Å, and to H within 2.45, 2.2 and 2.25, and H to O within 1.3. An initial-state shift can have the wrong sign beside a defect: in our first 450 or so defects, r²SCAN's hole added 0.4 to 1.0 eV at a hydroxyl, and took 0.3 to 1.0 eV from a metal with trapped electrons, 0.2 ± 0.1 from a hydride's metal and 0.1 ± 0.2 from an O beside a vacancy. Beside a charged defect that was alone, with no free carriers, the shifts would be roughly 0.2 eV higher for each positive charge and lower for each negative one, which can be 100% of them, and that isn't added. The few drawn atoms leave the zero of the shifts with a hole unsure by about 0.04 eV, or 8% of a shift of 0.5 eV. In five defects' cells, a cutoff of 600 eV or four k-points moved r²SCAN's shifts by at most 0.01 eV, or 2% of their mean size. Between gases, such shifts were within about 5% of those of PySCF with all electrons, though each metal had only two or three gases. No larger cell was tried, and no second code has repeated a film. Against hydroxyls' measured O 1s shifts in eight crystalline hydroxides and oxyhydroxides, r²SCAN's were 14% (0.16 eV) off on average, mostly too small, which passes our bar of 25%. LAK's and HSE06's were 12% off. In amorphous InGaZnO₄, ZnGa₂O₄ and ZnAl₂O₄, seven separations of O 1s from a metal's line, less the same in that metal's own oxide, were 92% (0.23 eV) off in r²SCAN, which misses that bar, though the sources themselves scatter by 0.1 to 0.3 eV. The shifts of metal–metal bonds in GaSe and InSe had the right sign and were 33% too small, but are too few for a test. No shift at a vacancy or a hydride was checked. Sites with no such form, which can be most of them, give no value. Two sites that lead to one form count once, and a quantity is over those that have it in all its methods. The methods share their atoms, so they can agree on a difference that is only the sample's scatter."], "members": [{"note": "Over 66 values, with a standard error of about 0.01. In 5, the form lies over another that a wider search found at its site. In 66, the form is of a sort that usually isn't the lowest at this charge. In 22, the form leaves a lasting rearrangement of the film. In 3, the form relaxes to another structure in HSE06."}, {"note": "Over 32 values, with a standard error of about 0.01. In 32, the form is of a sort that usually isn't the lowest at this charge. In 8, the form leaves a lasting rearrangement of the film. In 1, the form lies over another that a wider search found at its site."}, {"note": "Over 32 values, with a standard error of about 0.02. In 9, the form leaves a lasting rearrangement of the film. In 32, the form is of a sort that usually isn't the lowest at this charge. In 1, the form relaxes to another structure in HSE06."}, {"note": "Over 32 values, with a standard error of about 0.02. In 32, the form is of a sort that usually isn't the lowest at this charge. In 9, the form leaves a lasting rearrangement of the film. In 1, the form lies over another that a wider search found at its site. In 2, the form relaxes to another structure in HSE06."}]}, {"quantity": "the mean over a film of the change from the perfect film in the number of the cell's O other than a hydroxyl's with an initial-state shift of over +0.8 eV at charge +1", "methods_and_checks": ["Plane-wave PAW DFT in VASP 6.6.1, with the potentials In_d, Ga_d_GW, Zn, O and H, at 450 eV, in a periodic amorphous cell of about 72 metal atoms, made self-consistent at the one k-point (¼, ¼, ¼). Each run begins with a rough one in PBEsol, which in a charged cell gives a BRMIX warning, as it starts from neutral atoms. Every run is a single point at a structure that r²SCAN relaxed in our DFT code, in a cell that a learned potential had quenched. A defect's structure is a minimum from a search about one site. It needn't be the lowest there, nor its charge the stable one. The cell has one defect for about 100 O, and a uniform background cancels any charge. Its O are matched to the perfect film's by the least movement, which also names any vacant site, and a distance from the defect is from the nearest of that site and its H. r²SCAN and LAK are meta-GGAs, and HSE06 is a screened hybrid. A shift is a core electron's binding energy, as XPS sees it, less its element's mean in the perfect cell. An initial-state shift has no hole, and is that of the depth of r²SCAN's 1s level, for the metals too. A shift with the hole comes from the cost in total energy of taking an electron from one atom's O 1s, In 3d, Ga 2p or Zn 2p shell and out of the cell, while the valence electrons relax, without spin, and the atoms and the other core electrons are held. That cost less the 1s level's depth is set against its mean over eight O, or two atoms of that metal, drawn at random from the perfect cell, and the difference is added to the initial-state shift. A defect's cell is aligned with the perfect one on the levels of the half of the atoms that lie furthest from the defect. The atoms described are any hydroxyl's O, the nearest metal to any H on metal and, where electrons are trapped, the nearby metal or pair of metals whose spheres gain most s electrons in r²SCAN. Beside an H, those must also match the metals that hold the electrons in our DFT code. If that leaves no O or no metal, the most changed one is added, which is that within 4 Å whose 1s level the defect moves most, up or down. In, Ga and Zn count as bonded to O within 2.65, 2.35 and 2.5 Å, and to H within 2.45, 2.2 and 2.25, and H to O within 1.3. An initial-state shift can have the wrong sign beside a defect: in our first 450 or so defects, r²SCAN's hole added 0.4 to 1.0 eV at a hydroxyl, and took 0.3 to 1.0 eV from a metal with trapped electrons, 0.2 ± 0.1 from a hydride's metal and 0.1 ± 0.2 from an O beside a vacancy. Beside a charged defect that was alone, with no free carriers, the shifts would be roughly 0.2 eV higher for each positive charge and lower for each negative one, which can be 100% of them, and that isn't added. The few drawn atoms leave the zero of the shifts with a hole unsure by about 0.04 eV, or 8% of a shift of 0.5 eV. In five defects' cells, a cutoff of 600 eV or four k-points moved r²SCAN's shifts by at most 0.01 eV, or 2% of their mean size. Between gases, such shifts were within about 5% of those of PySCF with all electrons, though each metal had only two or three gases. No larger cell was tried, and no second code has repeated a film. Against hydroxyls' measured O 1s shifts in eight crystalline hydroxides and oxyhydroxides, r²SCAN's were 14% (0.16 eV) off on average, mostly too small, which passes our bar of 25%. LAK's and HSE06's were 12% off. In amorphous InGaZnO₄, ZnGa₂O₄ and ZnAl₂O₄, seven separations of O 1s from a metal's line, less the same in that metal's own oxide, were 92% (0.23 eV) off in r²SCAN, which misses that bar, though the sources themselves scatter by 0.1 to 0.3 eV. The shifts of metal–metal bonds in GaSe and InSe had the right sign and were 33% too small, but are too few for a test. No shift at a vacancy or a hydride was checked. Sites with no such form, which can be most of them, give no value. Two sites that lead to one form count once, and a quantity is over those that have it in all its methods. The methods share their atoms, so they can agree on a difference that is only the sample's scatter."], "members": [{"note": "Over 66 values, with a standard error of about 0.11. In 13, the form lies over another that a wider search found at its site. In 21, the form leaves a lasting rearrangement of the film. In 1, the form relaxes to another structure in HSE06.", "r²SCAN": 0.42}, {"note": "Over 37 values, with a standard error of about 0.16. In 11, the form leaves a lasting rearrangement of the film. In 1, the form relaxes to another structure in HSE06. In 5, the form lies over another that a wider search found at its site."}, {"note": "Over 36 values, with a standard error of about 0.16. In 9, the form leaves a lasting rearrangement of the film. In 7, the form lies over another that a wider search found at its site. In 1, the form relaxes to another structure in HSE06.", "r²SCAN": 0.78}, {"note": "Over 33 values, with a standard error of about 0.24. In 12, the form leaves a lasting rearrangement of the film. In 4, the form lies over another that a wider search found at its site. In 1, the form relaxes to another structure in HSE06.", "r²SCAN": 1.06}]}, {"quantity": "the mean over a film of the change from the perfect film in the number of the cell's O other than a hydroxyl's with an initial-state shift of over +0.8 eV at charge −1 (with two electrons trapped on metals)", "methods_and_checks": ["Plane-wave PAW DFT in VASP 6.6.1, with the potentials In_d, Ga_d_GW, Zn, O and H, at 450 eV, in a periodic amorphous cell of about 72 metal atoms, made self-consistent at the one k-point (¼, ¼, ¼). Each run begins with a rough one in PBEsol, which in a charged cell gives a BRMIX warning, as it starts from neutral atoms. Every run is a single point at a structure that r²SCAN relaxed in our DFT code, in a cell that a learned potential had quenched. A defect's structure is a minimum from a search about one site. It needn't be the lowest there, nor its charge the stable one. The cell has one defect for about 100 O, and a uniform background cancels any charge. Its O are matched to the perfect film's by the least movement, which also names any vacant site, and a distance from the defect is from the nearest of that site and its H. r²SCAN and LAK are meta-GGAs, and HSE06 is a screened hybrid. A shift is a core electron's binding energy, as XPS sees it, less its element's mean in the perfect cell. An initial-state shift has no hole, and is that of the depth of r²SCAN's 1s level, for the metals too. A shift with the hole comes from the cost in total energy of taking an electron from one atom's O 1s, In 3d, Ga 2p or Zn 2p shell and out of the cell, while the valence electrons relax, without spin, and the atoms and the other core electrons are held. That cost less the 1s level's depth is set against its mean over eight O, or two atoms of that metal, drawn at random from the perfect cell, and the difference is added to the initial-state shift. A defect's cell is aligned with the perfect one on the levels of the half of the atoms that lie furthest from the defect. The atoms described are any hydroxyl's O, the nearest metal to any H on metal and, where electrons are trapped, the nearby metal or pair of metals whose spheres gain most s electrons in r²SCAN. Beside an H, those must also match the metals that hold the electrons in our DFT code. If that leaves no O or no metal, the most changed one is added, which is that within 4 Å whose 1s level the defect moves most, up or down. In, Ga and Zn count as bonded to O within 2.65, 2.35 and 2.5 Å, and to H within 2.45, 2.2 and 2.25, and H to O within 1.3. An initial-state shift can have the wrong sign beside a defect: in our first 450 or so defects, r²SCAN's hole added 0.4 to 1.0 eV at a hydroxyl, and took 0.3 to 1.0 eV from a metal with trapped electrons, 0.2 ± 0.1 from a hydride's metal and 0.1 ± 0.2 from an O beside a vacancy. Beside a charged defect that was alone, with no free carriers, the shifts would be roughly 0.2 eV higher for each positive charge and lower for each negative one, which can be 100% of them, and that isn't added. The few drawn atoms leave the zero of the shifts with a hole unsure by about 0.04 eV, or 8% of a shift of 0.5 eV. In five defects' cells, a cutoff of 600 eV or four k-points moved r²SCAN's shifts by at most 0.01 eV, or 2% of their mean size. Between gases, such shifts were within about 5% of those of PySCF with all electrons, though each metal had only two or three gases. No larger cell was tried, and no second code has repeated a film. Against hydroxyls' measured O 1s shifts in eight crystalline hydroxides and oxyhydroxides, r²SCAN's were 14% (0.16 eV) off on average, mostly too small, which passes our bar of 25%. LAK's and HSE06's were 12% off. In amorphous InGaZnO₄, ZnGa₂O₄ and ZnAl₂O₄, seven separations of O 1s from a metal's line, less the same in that metal's own oxide, were 92% (0.23 eV) off in r²SCAN, which misses that bar, though the sources themselves scatter by 0.1 to 0.3 eV. The shifts of metal–metal bonds in GaSe and InSe had the right sign and were 33% too small, but are too few for a test. No shift at a vacancy or a hydride was checked. Sites with no such form, which can be most of them, give no value. Two sites that lead to one form count once, and a quantity is over those that have it in all its methods. The methods share their atoms, so they can agree on a difference that is only the sample's scatter."], "members": [{"note": "Over 64 values, with a standard error of about 0.12. In 30, the form is shallow in r²SCAN, and may ionise in a larger cell. In 41, the form leaves a lasting rearrangement of the film. In 15, the form lies over another that a wider search found at its site. In 64, the form is of a sort that in HSE06 is almost never as stable as charge +1, except in Ga-rich films with no In. In 4, the form relaxes to another structure in HSE06.", "r²SCAN": -0.05}, {"note": "Over 32 values, with a standard error of about 0.19. In 10, the form is shallow in r²SCAN, and may ionise in a larger cell. In 21, the form leaves a lasting rearrangement of the film. In 32, the form is of a sort that in HSE06 is almost never as stable as charge +1, except in Ga-rich films with no In. In 2, the form relaxes to another structure in HSE06. In 4, the form lies over another that a wider search found at its site.", "r²SCAN": -0.62}, {"note": "Over 34 values, with a standard error of about 0.20. In 8, the form is shallow in r²SCAN, and may ionise in a larger cell. In 23, the form leaves a lasting rearrangement of the film. In 4, the form lies over another that a wider search found at its site. In 34, the form is of a sort that in HSE06 is almost never as stable as charge +1, except in Ga-rich films with no In. In 2, the form relaxes to another structure in HSE06."}, {"note": "Over 34 values, with a standard error of about 0.19. In 15, the form leaves a lasting rearrangement of the film. In 34, the form is of a sort that in HSE06 is almost never as stable as charge +1, except in Ga-rich films with no In. In 13, the form is shallow in r²SCAN, and may ionise in a larger cell. In 6, the form lies over another that a wider search found at its site. In 1, the form relaxes to another structure in HSE06."}]}, {"quantity": "the mean over a film of the change from the perfect film in the number of the cell's O with an initial-state shift of over +0.8 eV at charge −1", "methods_and_checks": ["Plane-wave PAW DFT in VASP 6.6.1, with the potentials In_d, Ga_d_GW, Zn, O and H, at 450 eV, in a periodic amorphous cell of about 72 metal atoms, made self-consistent at the one k-point (¼, ¼, ¼). Each run begins with a rough one in PBEsol, which in a charged cell gives a BRMIX warning, as it starts from neutral atoms. Every run is a single point at a structure that r²SCAN relaxed in our DFT code, in a cell that a learned potential had quenched. A defect's structure is a minimum from a search about one site. It needn't be the lowest there, nor its charge the stable one. The cell has one defect for about 100 O, and a uniform background cancels any charge. Its O are matched to the perfect film's by the least movement, which also names any vacant site, and a distance from the defect is from the nearest of that site and its H. r²SCAN and LAK are meta-GGAs, and HSE06 is a screened hybrid. A shift is a core electron's binding energy, as XPS sees it, less its element's mean in the perfect cell. An initial-state shift has no hole, and is that of the depth of r²SCAN's 1s level, for the metals too. A shift with the hole comes from the cost in total energy of taking an electron from one atom's O 1s, In 3d, Ga 2p or Zn 2p shell and out of the cell, while the valence electrons relax, without spin, and the atoms and the other core electrons are held. That cost less the 1s level's depth is set against its mean over eight O, or two atoms of that metal, drawn at random from the perfect cell, and the difference is added to the initial-state shift. A defect's cell is aligned with the perfect one on the levels of the half of the atoms that lie furthest from the defect. The atoms described are any hydroxyl's O, the nearest metal to any H on metal and, where electrons are trapped, the nearby metal or pair of metals whose spheres gain most s electrons in r²SCAN. Beside an H, those must also match the metals that hold the electrons in our DFT code. If that leaves no O or no metal, the most changed one is added, which is that within 4 Å whose 1s level the defect moves most, up or down. In, Ga and Zn count as bonded to O within 2.65, 2.35 and 2.5 Å, and to H within 2.45, 2.2 and 2.25, and H to O within 1.3. An initial-state shift can have the wrong sign beside a defect: in our first 450 or so defects, r²SCAN's hole added 0.4 to 1.0 eV at a hydroxyl, and took 0.3 to 1.0 eV from a metal with trapped electrons, 0.2 ± 0.1 from a hydride's metal and 0.1 ± 0.2 from an O beside a vacancy. Beside a charged defect that was alone, with no free carriers, the shifts would be roughly 0.2 eV higher for each positive charge and lower for each negative one, which can be 100% of them, and that isn't added. The few drawn atoms leave the zero of the shifts with a hole unsure by about 0.04 eV, or 8% of a shift of 0.5 eV. In five defects' cells, a cutoff of 600 eV or four k-points moved r²SCAN's shifts by at most 0.01 eV, or 2% of their mean size. Between gases, such shifts were within about 5% of those of PySCF with all electrons, though each metal had only two or three gases. No larger cell was tried, and no second code has repeated a film. Against hydroxyls' measured O 1s shifts in eight crystalline hydroxides and oxyhydroxides, r²SCAN's were 14% (0.16 eV) off on average, mostly too small, which passes our bar of 25%. LAK's and HSE06's were 12% off. In amorphous InGaZnO₄, ZnGa₂O₄ and ZnAl₂O₄, seven separations of O 1s from a metal's line, less the same in that metal's own oxide, were 92% (0.23 eV) off in r²SCAN, which misses that bar, though the sources themselves scatter by 0.1 to 0.3 eV. The shifts of metal–metal bonds in GaSe and InSe had the right sign and were 33% too small, but are too few for a test. No shift at a vacancy or a hydride was checked. Sites with no such form, which can be most of them, give no value. Two sites that lead to one form count once, and a quantity is over those that have it in all its methods. The methods share their atoms, so they can agree on a difference that is only the sample's scatter."], "members": [{"note": "Over 66 values, with a standard error of about 0.10. In 5, the form lies over another that a wider search found at its site. In 66, the form is of a sort that usually isn't the lowest at this charge. In 22, the form leaves a lasting rearrangement of the film. In 3, the form relaxes to another structure in HSE06.", "r²SCAN": -0.03}, {"note": "Over 32 values, with a standard error of about 0.20. In 32, the form is of a sort that usually isn't the lowest at this charge. In 8, the form leaves a lasting rearrangement of the film. In 1, the form lies over another that a wider search found at its site.", "r²SCAN": -0.81}, {"note": "Over 32 values, with a standard error of about 0.17. In 9, the form leaves a lasting rearrangement of the film. In 32, the form is of a sort that usually isn't the lowest at this charge. In 1, the form relaxes to another structure in HSE06."}, {"note": "Over 32 values, with a standard error of about 0.16. In 32, the form is of a sort that usually isn't the lowest at this charge. In 9, the form leaves a lasting rearrangement of the film. In 1, the form lies over another that a wider search found at its site. In 2, the form relaxes to another structure in HSE06.", "r²SCAN": -0.28}]}]}